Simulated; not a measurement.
{"formula": "NiCr2GeO6", "space_group": "R3", "property": "effective masses", "method": {"name": "r²SCAN+U without spin–orbit coupling or phonons, as the bare bands' conductivity masses, averaged over each edge's carriers at 300 K", "program": "The DFT code and BoltzTraP2 26.3.1"}, "notes": ["A carrier's mass is the harmonic mean over directions.", "The distance to the next band is the least at one k-point, among the states within 0.1 eV of the edge.", "A density-of-states mass is that of one band with both spins which would hold as many carriers.", "The moments are held in their order, which a real crystal may have lost at 300 K. Another order, even of nearly the same energy, can halve or double a heavy mass.", "These masses can depend strongly on the U, and with the same U two codes differed by a quarter in one of our tests. Real carriers in such a crystal may hop as small polarons, which are left out.", "Coordinates of k are in the reciprocal axes of the conventional cell.", "The remaining notes are on the crystal's structure and ground state.", "In our tests on oxides, the gap in r²SCAN with a U missed measured ones by 0.5 eV on average, and was about as often too wide as too narrow.", "r²SCAN+U can choose the wrong magnetic order, or give one to a crystal that really has none."], "caution": "Some of these results are doubtful; see the notes after them.", "values": {"electron_mass_mₑ": 2.4, "electron_masses_by_direction_mₑ": {"in the ab plane": 2.1, "along c": 3.2}, "electron_density_of_states_mass_mₑ": 3.6, "effective_density_of_conduction_states_at_300_K_per_cm3": 1.7e+20, "conduction_bottom_at": "zone-boundary point k = (0, 0.5, 1)", "distance_to_the_next_conduction_band_of_its_spin_eV": 0.33, "distance_to_the_conduction_bottom_of_the_other_spin_eV": 0.78, "hole_mass_mₑ": 5.6, "hole_masses_by_direction_mₑ": {"in the ab plane": 8.2, "along c": 3.5}, "hole_density_of_states_mass_mₑ": 15, "effective_density_of_valence_states_at_300_K_per_cm3": 1.4e+21, "valence_top_at": "zone-boundary point k = (0, 0.5, 1)", "distance_to_the_next_valence_band_of_its_spin_eV": 0.01, "distance_to_the_valence_top_of_the_other_spin_eV": 0.6}, "structure": {"cell": {"a": 4.976, "c": 13.542}, "sites": [["Ni", "3a", 0, 0, 0], ["Cr", "3a", 0, 0, 0.2026], ["Cr", "3a", 0, 0, 0.704], ["Ge", "3a", 0, 0, 0.505], ["O", "9b", 0.0104, 0.357, 0.7755], ["O", "9b", 0.045, 0.6753, 0.2689]], "relaxed_in": "r²SCAN+U (U = 2.4 eV on Ni and 1 eV on Cr)", "starting_structure": "a calculated one from the Alexandria database"}, "ground_state": {"method": "r²SCAN+U", "program": "dft", "energy_above_hull_meV_per_atom": 25, "magnetic_order": "ferrimagnetic"}, "notes_on_the_results": {"on_the_method": {"known_error": "We have no test on magnets or on bands as narrow as its holes', whose masses depend strongly on the functional and the U, and whose real carriers often hop as small polarons."}}, "run_times": {"this_property": ["r²SCAN+U single point with band energies, 5 runs (10 atoms, 432 k-points, spin-polarised): from 13 s (bands at 68 k-points) to 26 s (bands at 300 k-points) on 16 vCPUs (AMD EPYC), summing to 1.7 min.", "r²SCAN+U single point with band energies (10 atoms, 432 k-points, bands at 1 k-point, spin-polarised): 26 s on 4 vCPUs (AMD EPYC).", "BoltzTraP2, band interpolation and Boltzmann transport (10 atoms, 6 bands, 444 irreducible k-points): 11 s on 4 vCPUs (AMD EPYC).", "Together these used 30 vCPU-minutes."]}}